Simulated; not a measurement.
{"title": "Ag dissolved in θ-TaN", "series": ["Ag in conducting nitrides, between the sites", "Ag in conducting nitrides, on a metal's site", "Ag in conducting nitrides, on a non-metal's site", "Guests in θ-TaN, between the sites", "Guests in θ-TaN, on the N site", "Guests in θ-TaN, on the Ta site"], "method": "Plane-wave PAW DFT in our DFT code, in a neutral periodic cell of the ideal crystal, of fixed size, at 0 K, with no zero-point energy or spin–orbit coupling. The learned potential PET-OMat-S 1.0 proposed starting structures, and gives none of the values. r²SCAN relaxed them with quicker settings: a 2×2×2 k-mesh, a smearing of 0.2 eV, coarser grids, larger cores for a host's late metals, and plane waves that fade out around 390 eV. r²SCAN's energies are single points at those structures, on a 6×6×6 mesh (interpolated from a coarser one) with that cutoff at 510 eV and a search for lower electronic and magnetic states, and are extrapolated from a smearing of 0.1 eV to none. PBEsol, RPBE and optB86b-vdW gave single points on the coarse mesh, with spin only where r²SCAN has moments and with those structures stretched to each one's own lattice, and take r²SCAN's correction for the mesh. Tantalum has 13 valence electrons.", "definitions": "A solution energy is that of putting one guest atom in the crystal, and is positive where that costs energy. The guest comes from face-centred cubic Ag. A removed host atom goes to a reservoir at either of two limits. Each is where the host meets that pure element (body-centred cubic Ta; N₂ gas) or, if that comes first, where the other element's vacancies cost nothing. Each method has its own limits, which are named as in r²SCAN. These are outer bounds, which ignore antisites, the host's other compounds and any that the guest would form. A relaxation volume is by how much the defect would swell the crystal at a fixed shape (which the bulk modulus also assumes), from the cell's pressure. The strain energy is roughly what that swelling would take off the solution energy, and hasn't been taken off. A route's highest saddle includes the making of any vacancy, and so is its activation energy in equilibrium, along its easiest direction. Routes and sites that aren't listed aren't compared, and may be lower.", "known_errors": "These solution energies haven't been checked against measurements. Interstitials' barriers in compounds haven't been checked against measurements. In compounds, activation energies were on average 51% off the measured ones, and 9 of 10 were too high. That misses our mark for the values. In tests, a final mesh 1.6 times as dense moved 9 solution energies by 0.03 eV on average (0.9% of their size, and 0.06 eV at most). Cells of twice the size moved 15 solution energies by 0.05 eV on average (1.4% of their size, and 0.19 eV at most). VASP in our DFT code's place moved 9 solution energies by 0.01 eV on average (0.3% of their size, and 0.03 eV at most).", "doubts": ["Some of these results are doubtful; see the notes after them."], "host": {"name": "θ-TaN", "structure": "WC type", "space_group": "P-6m2 (187)", "r²SCAN lattice constants, Å": [2.936, 2.936, 2.885], "r²SCAN bulk modulus, GPa": 357, "supercell": "128 sites, at least 11.54 Å from their images", "formation energy, eV per atom": {"r²SCAN": -1.33, "PBEsol": -1.33, "RPBE": -0.94, "optB86b-vdW": -1.33}, "r²SCAN mean Bader charges, e": {"Ta": 1.66, "N": -1.66}, "r²SCAN chemical potentials, in eV from the pure elements'": {"Ta-rich": {"Ta": 0.0, "N": -2.65}, "N-rich": {"Ta": -2.65, "N": 0.0}}}, "sites": {"on the Ta site": {"solution energy, eV": {"against pure Ta": {"r²SCAN": 5.36, "PBEsol": 5.06, "RPBE": 4.9, "optB86b-vdW": 5.08}, "Ta-rich": {"r²SCAN": 5.36, "PBEsol": 5.06, "RPBE": 4.9, "optB86b-vdW": 5.08}, "N-rich": {"r²SCAN": 2.7, "PBEsol": 2.39, "RPBE": 3.01, "optB86b-vdW": 2.41}}, "agreement": "r²SCAN, PBEsol, RPBE and optB86b-vdW put its value against pure Ta from 4.90 to 5.36 eV, a spread of 9% of r²SCAN's value.", "in r²SCAN": {"guest's nearest atoms' distances, Å": {"N": [2.39, 2.39, 2.39, 2.39, 2.39, 2.39], "Ta": [2.83, 2.83, 2.92, 2.92, 2.93, 2.93, 2.93, 2.93]}, "guest's Bader charge, e": 0.27, "guest's Bader volume, Å³": 13.6, "guest's moment, μB": 0.0, "relaxation volume, Å³": 2.2, "those distances in the perfect crystal, Å": {"N": [2.23, 2.23, 2.23, 2.23, 2.23, 2.23], "Ta": [2.88, 2.88]}, "guest's distance from the site, Å": 0.0, "largest move of a host atom, Å": 0.16, "strain energy of the fixed cell, eV": 0.0, "atoms around the guest (x y z from it, Å)": "N -1.59 -0.92 -1.53; N -1.59 -0.92 1.53; N 1.59 -0.92 1.53; N 1.59 -0.92 -1.53; N 0.00 1.84 1.53; N 0.00 1.84 -1.53; Ta 0.00 0.00 -2.83; Ta 0.00 0.00 2.83; Ta -2.92 -0.02 0.00; Ta -1.48 -2.52 0.00; Ta 2.93 -0.02 0.00; Ta 1.49 -2.52 0.00; Ta -1.44 2.55 0.00; Ta 1.44 2.55 0.00"}}, "on the N site": {"solution energy, eV": {"against pure N": {"r²SCAN": 12.88, "PBEsol": 12.4, "RPBE": 11.56, "optB86b-vdW": 12.33}, "Ta-rich": {"r²SCAN": 10.23, "PBEsol": 9.74, "RPBE": 9.67, "optB86b-vdW": 9.66}, "N-rich": {"r²SCAN": 12.88, "PBEsol": 12.4, "RPBE": 11.56, "optB86b-vdW": 12.33}}, "agreement": "r²SCAN, PBEsol, RPBE and optB86b-vdW put its value against pure N from 11.56 to 12.88 eV, a spread of 10% of r²SCAN's value.", "in r²SCAN": {"guest's nearest atoms' distances, Å": {"Ta": [2.41, 2.41, 2.41, 2.41, 2.41, 2.41], "N": [2.96, 2.96, 2.96, 2.96, 2.97, 2.98, 2.98, 2.98]}, "guest's Bader charge, e": -0.84, "guest's Bader volume, Å³": 14.6, "guest's moment, μB": 0.22, "relaxation volume, Å³": 17.3, "those distances in the perfect crystal, Å": {"Ta": [2.23, 2.23, 2.23, 2.23, 2.23, 2.23], "N": [2.88, 2.88]}, "guest's distance from the site, Å": 0.01, "largest move of a host atom, Å": 0.19, "strain energy of the fixed cell, eV": 0.24, "atoms around the guest (x y z from it, Å)": "Ta -1.60 0.91 -1.56; Ta -1.60 0.91 1.56; Ta 1.60 0.90 1.56; Ta 1.60 0.90 -1.56; Ta 0.01 -1.85 -1.56; Ta 0.01 -1.85 1.56; N 0.00 -0.01 -2.96; N 0.00 -0.01 2.96; N -1.51 2.54 0.00; N 1.52 2.54 0.00; N -2.97 0.02 0.00; N -1.46 -2.60 0.00; N 2.98 0.02 0.00; N 1.46 -2.60 0.00"}}, "added, as an interstitial": {"solution energy, eV": {"r²SCAN": 14.58, "PBEsol": 14.14, "RPBE": 13.63, "optB86b-vdW": 13.98}, "agreement": "r²SCAN, PBEsol, RPBE and optB86b-vdW put it from 13.63 to 14.58 eV, a spread of 7% of r²SCAN's value.", "in r²SCAN": {"form": "The guest is on a site of N, 0.07 Å from its centre. An atom of N (2.0 Å from the guest) lies off the sites, 1.89 Å from an atom of Ta.", "guest's nearest atoms' distances, Å": {"N": [2.0], "Ta": [2.42, 2.42, 2.42, 2.43, 2.47, 2.48]}, "guest's Bader charge, e": -0.65, "guest's Bader volume, Å³": 14.1, "guest's moment, μB": 0.09, "relaxation volume, Å³": 26.6, "atoms around the guest (x y z from it, Å)": "N 1.29 -0.75 -1.34; Ta 1.55 0.99 1.56; Ta -0.09 -1.84 1.56; Ta -1.61 0.93 1.55; Ta -1.64 0.94 -1.52; Ta 1.58 1.11 -1.54; Ta -0.17 -1.93 -1.54; N -0.06 0.03 2.96; N 3.01 0.12 0.12; N 1.40 -2.67 0.12; N 1.47 2.64 0.02; N -1.56 2.59 0.01; N -1.56 -2.60 0.02; N -3.03 0.05 0.01; N -0.18 0.09 -3.03", "strain energy of the fixed cell, eV": 0.57}}}, "compared": {"Ta-rich": {"lowest of these sites": {"r²SCAN": "Ta site", "PBEsol": "Ta site", "RPBE": "Ta site", "optB86b-vdW": "Ta site"}, "each route's highest saddle over the guest on its lowest site, eV": {"as an interstitial": {"r²SCAN": 11.03, "PBEsol": 10.88, "RPBE": 10.43, "optB86b-vdW": 10.73}, "by Ta vacancies": {"r²SCAN": 6.12, "PBEsol": 6.2, "RPBE": 5.42, "optB86b-vdW": 6.1}, "by N vacancies": {"r²SCAN": 10.23, "PBEsol": 9.56, "RPBE": 9.54, "optB86b-vdW": 9.52}}, "lowest of these routes": {"r²SCAN": "by Ta vacancies", "PBEsol": "by Ta vacancies", "RPBE": "by Ta vacancies", "optB86b-vdW": "by Ta vacancies"}}, "N-rich": {"lowest of these sites": {"r²SCAN": "Ta site", "PBEsol": "Ta site", "RPBE": "Ta site", "optB86b-vdW": "Ta site"}, "each route's highest saddle over the guest on its lowest site, eV": {"as an interstitial": {"r²SCAN": 13.68, "PBEsol": 13.55, "RPBE": 12.32, "optB86b-vdW": 13.4}, "by Ta vacancies": {"r²SCAN": 3.46, "PBEsol": 3.53, "RPBE": 3.53, "optB86b-vdW": 3.43}, "by N vacancies": {"r²SCAN": 18.19, "PBEsol": 17.57, "RPBE": 15.21, "optB86b-vdW": 17.53}}, "lowest of these routes": {"r²SCAN": "by Ta vacancies", "PBEsol": "by Ta vacancies", "RPBE": "by Ta vacancies", "optB86b-vdW": "by Ta vacancies"}}}, "notes_on_the_results": {"doubts": ["In r²SCAN the guest and a vacancy on the N sites still attract by 0.29 eV when 5.09 Å apart. If that comes from the cell's size, that site's solution, binding and activation energies are off by up to as much.", "With the quicker settings r²SCAN also found a structure 0.28 eV under the lowest interstitial, in which the defect has come apart or disordered the host. It isn't counted.", "The route as an interstitial has doubts, which its own record lists.", "The route by N vacancies has doubts, which its own record lists."]}, "run_times": ["r²SCAN relaxation of the perfect supercell, in our DFT code (128 atoms): 56 s on 16 vCPUs (AMD EPYC).", "r²SCAN single points at the full cutoff, on the fine mesh with a search for lower electronic states, and on the coarse mesh, in our DFT code, 5 runs (128 to 129 atoms): 532 to 1,894 s each on 16 vCPUs (AMD EPYC).", "single points in PBEsol, RPBE, optB86b-vdW, in our DFT code, 4 runs (128 to 129 atoms): 117 to 3,114 s each on 8 vCPUs (AMD EPYC).", "relaxations of a reference crystal or molecule in each functional, in our DFT code, 8 runs (1 to 4 atoms): 5 to 23 s each on 8 vCPUs (AMD EPYC).", "a search for single sites' forms with the learned potential PET-OMat-S 1.0, which only proposes structures, 2 runs (128 atoms): 67 to 86 s each on 4 vCPUs (AMD EPYC).", "r²SCAN relaxations of one site, in our DFT code, 2 runs (128 atoms): 92 to 98 s each on 8 vCPUs (AMD EPYC, Intel Xeon).", "a search for forms and paths with the learned potential PET-OMat-S 1.0, which only proposes structures (129 atoms): 2,590 s on 8 vCPUs (AMD EPYC).", "a stretch of the search for the lowest path, which is many r²SCAN relaxations and elastic bands, in our DFT code, 4 runs (129 atoms): 2 to 3,397 s each on 16 vCPUs (AMD EPYC, Intel Xeon).", "r²SCAN single points at the full cutoff, on the fine mesh with a search for lower electronic states, and on the coarse mesh, in our DFT code, 3 runs (129 atoms): 678 to 833 s each on 32 vCPUs (AMD EPYC, Intel Xeon).", "single points in HSE06, in our DFT code (129 atoms): 113 s on one H100."]}